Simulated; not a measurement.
{"formula": "Ba4ZrTi3O12", "space_group": "I4mm", "property": "Seebeck coefficient against doping and temperature", "of": {"carriers": "electrons"}, "method": {"name": "Boltzmann equation at a constant relaxation time, on HSE06's bands with spin–orbit coupling, as our own script fitted them to its levels and r²SCAN's", "program": "The DFT code and BoltzTraP2 26.3.1"}, "notes": ["BoltzTraP2 interpolated the bands from 123 k-points that symmetry leaves distinct, and misses further points near the edges by about 1 meV.", "Each mass is that of one parabolic band with as many electrons and the same conductivity or Seebeck coefficient.", "The values without an axis are for grains of all orientations side by side.", "While one sign of carrier conducts, the coefficient depends on how the relaxation time changes with energy, and not on its length. The second set of values has scattering in proportion to the density of states, which in doped crystals missed measurements by more, nearly always falling short, and sometimes had the wrong sign.", "Doping only moves the Fermi level in the static crystal's bands, which is crude at 10²¹ per cm³. Phonon drag and polarons are left out, and whether the crystal can be so doped or so heated isn't calculated.", "The remaining notes are on the crystal's structure and ground state.", "The gap in r²SCAN is typically 20 to 30% too narrow, by our tests."], "caution": "Some of these results are doubtful; see the notes after them.", "structure": {"cell": {"a": 8.073, "c": 8.209}, "sites": [["Ba", "8c", 0.2493, 0.2493, 0], ["Zr", "2a", 0, 0, 0.2525], ["Ti", "2a", 0, 0, 0.7505], ["Ti", "4b", 0, 0.5, 0.2376], ["O", "2a", 0, 0, -0.0004], ["O", "2a", 0, 0, 0.5147], ["O", "4b", 0, 0.5, 0.0163], ["O", "8d", 0.2496, 0, 0.7561], ["O", "8d", 0.2585, 0, 0.2594]], "relaxed_in": "r²SCAN", "starting_structure": "an ordered model of a disordered alloy, made by putting other elements into a structure from the Materials Project or the Crystallography Open Database and relaxing it with the learned potential PET-OMat"}, "values": {"net_doping_per_cm3": [1e+18, 1e+19, 1e+20, 1e+21], "seebeck_coefficient_microvolt_per_K": {"300 K": [-503, -308, -134, -54], "600 K": [-610, -413, -227, -104], "900 K": [-686, -488, -297, -146]}, "seebeck_coefficient_with_scattering_by_density_of_states_microvolt_per_K": {"300 K": [-446, -252, -87, -4], "600 K": [-536, -339, -152, -27], "900 K": [-594, -397, -205, -58]}, "seebeck_coefficient_by_axis_microvolt_per_K": {"a": {"300 K": [-504, -308, -134, -45], "600 K": [-606, -409, -222, -90], "900 K": [-675, -477, -285, -129]}, "c": {"300 K": [-494, -298, -126, -154], "600 K": [-695, -500, -333, -213], "900 K": [-826, -628, -436, -239]}}, "conductivity_over_relaxation_time_1e18_per_ohm_m_s": {"300 K": [0.042, 0.41, 4.0, 32], "600 K": [0.038, 0.38, 3.7, 31], "900 K": [0.034, 0.34, 3.4, 29]}, "conductivity_over_relaxation_time_by_axis_1e18_per_ohm_m_s": {"a": {"300 K": [0.06, 0.6, 5.8, 44], "600 K": [0.055, 0.55, 5.3, 41], "900 K": [0.048, 0.48, 4.6, 37]}, "c": {"300 K": [0.0045, 0.044, 0.4, 7.6], "600 K": [0.0049, 0.049, 0.51, 11], "900 K": [0.0078, 0.078, 0.83, 13]}}, "fermi_level_above_the_conduction_band_bottom_eV": {"300 K": [-0.08, -0.02, 0.06, 0.26], "600 K": [-0.23, -0.11, 0.02, 0.24], "900 K": [-0.41, -0.23, -0.04, 0.21]}, "conductivity_mass_in_electron_masses": {"300 K": [0.68, 0.68, 0.7, 0.89], "600 K": [0.74, 0.74, 0.76, 0.92], "900 K": [0.82, 0.82, 0.84, 0.96]}, "seebeck_mass_in_electron_masses": {"300 K": [1.1, 1.1, 1.1, 1.8], "600 K": [1.2, 1.2, 1.3, 1.9], "900 K": [1.5, 1.5, 1.5, 2.0]}, "highest_power_factor_over_relaxation_time_1e10_W_per_m_K2_s": {"300 K": 9.1, "600 K": 33, "900 K": 62}, "doping_at_that_power_factor_per_cm3": {"300 K": 1e+21, "600 K": 1e+21, "900 K": 1e+21}, "seebeck_coefficient_at_that_power_factor_microvolt_per_K": {"300 K": -54, "600 K": -104, "900 K": -146}, "with_a_coefficient_of_at_least_100_microvolt_per_K": {"highest_power_factor_over_relaxation_time_1e10_W_per_m_K2_s": {"300 K": 7.3}, "doping_at_that_power_factor_per_cm3": {"300 K": 1e+20}, "seebeck_coefficient_at_that_power_factor_microvolt_per_K": {"300 K": -120}}, "gap_of_these_bands_eV": 3.54}, "ground_state": {"method": "r²SCAN", "program": "dft", "energy_above_hull_meV_per_atom": 7, "magnetic_order": "none"}, "notes_on_the_results": {"notes": ["The bands are r²SCAN's, corrected by a fit to HSE06's own levels at 35 k-points. Near the edges the fit misses a point that is left out of it by about 2 meV, on average.", "The bands have a gap of 3.54 eV, against a gap of 2.47 eV in r²SCAN with spin–orbit coupling.", "Within 0.3 eV of their bottom, the conduction bands have minima at Γ (one valley), at Γ (one valley, 0.22 eV higher) and at Γ (one valley, 0.25 eV higher).", "The highest power factor is sought among the dopings of 10¹⁷ to 10²¹ per cm³ that give the coefficient the carriers' own sign, and leave the Fermi level within 0.5 eV of the gap. At 300, 600 and 900 K it is still rising at one of those limits. At 300 K its coefficient is under 100 μV/K in size, so the carriers' own conduction of heat would leave a poor thermoelectric."], "on_the_method": {"known_error": "In our only tests with gaps over 1 eV in r²SCAN, on three oxides and TiCoSb, whose gaps reach 2.2 eV, it fell short of all 14 measured coefficients, typically by a third."}}, "run_times": {"this_property": ["r²SCAN+SOC single point with band energies, 5 runs (20 atoms, 32 k-points): from 16 s (bands at 5 k-points) to 63 s (bands at 86 k-points) on 16 vCPUs (AMD EPYC), summing to 2.5 min.", "Gaussian-process model of a hybrid's correction to the bands, 3 runs: 1 to 2 s each on 4 vCPUs (AMD EPYC), summing to 5 s.", "HSE06+SOC single point with band energies, 3 runs (20 atoms, 16 k-points, light settings): from 3.1 min (bands at 9 k-points) to 5.9 min (bands at 12 k-points) on 16 vCPUs (AMD EPYC), summing to 14 min.", "BoltzTraP2, band interpolation and Boltzmann transport (20 atoms, 34 bands, 123 irreducible k-points): 12 s on 4 vCPUs (AMD EPYC).", "BoltzTraP2, band interpolation and search for valleys (20 atoms, 34 bands, 123 irreducible k-points): 3 s on 4 vCPUs (AMD EPYC).", "Together these used 4.4 vCPU-hours."]}}